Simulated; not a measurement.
{"formula": "InP", "space_group": "F-43m", "property": "point defect", "of": {"defect": "La on In's site"}, "method": {"name": "r²SCAN+rVV10 supercell at one k-point, searched from several starting structures in PBEsol, corrected for its size, and set against HSE06's band edges", "program": "VASP 6.6.1, with our DFT code for the band edges and the permittivity, and pydefect 0.10.1 for the correction", "known_error": "This sort of defect wasn't checked systematically, but donors' levels deeper than 0.1 eV were 0.4 eV from measured ones on average, and anion vacancies' 0.6 eV; formation energies were 0.5 eV off for Schottky and Frenkel pairs, nearly all in halides, and a like calculation of neutral oxygen vacancies was 0.8 eV off."}, "notes": ["Charges from +2 to −4 were calculated, in a supercell of 54 atoms whose images lie 12.5 Å apart. There, at one mean-value k-point, away from Γ, VASP relaxed 27 defect structures with PBEsol, and then, with r²SCAN+rVV10, the best at each charge that the defect held. A relaxation stops, often at its first step in the second functional, once it is predicted to gain under 4 meV more in the first or 8 meV in the second, and that gain is counted. One that runs out of steps may have up to 50 meV left. The size correction (after Kumagai and Oba) uses a static permittivity of 12.5.", "Where La has a partly filled d or f shell, its levels are less sure, since r²SCAN misplaces such a shell.", "An electron that might trap itself beside it wasn't sought. Only the nearest neighbours are listed, so longer bonds may be left out."], "caution": "Some of these results are doubtful; see the notes after them.", "values": {"stable_charges": null, "transition_levels": null, "formation_energy_with_fermi_level_at_valence_band_top_eV": null, "formation_energy_with_fermi_level_in_mid_gap_eV": null}, "structure": {"cell": {"a": 5.886}, "sites": [["In", "4a", 0, 0, 0], ["P", "4c", 0.25, 0.25, 0.25]], "relaxed_in": "r²SCAN+rVV10", "starting_structure": "a measured one from the Crystallography Open Database"}, "ground_state": {"method": "r²SCAN+rVV10", "program": "our DFT code", "energy_above_hull_meV_per_atom": 0, "magnetic_order": "none"}, "notes_on_the_results": {"notes": ["The band edges are HSE06's, by our DFT code, 1.4 eV apart. Aligned by the mean electrostatic potential, HSE06's valence-band top lies 0.23 eV below r²SCAN+rVV10's, and its conduction-band bottom 0.12 eV above r²SCAN+rVV10's, whose gap is 1.06 eV with the supercell's settings. Unless it is said below, a deep level stays put while those edges move, so its depth changes by that edge's shift.", "The defect's levels aren't settled, since the search for a trapped hole found only one that has at most a quarter of its orbital on any one atom, and whose depth this method can't give.", "What follows is what came out all the same, and none of it is settled. The states that are counted give no level in the gap.", "At a charge of 0, it has 4 P at 2.77 to 2.86 Å, where In had 4 P at 2.55 Å, and lies 0.4 Å off the site.", "At a charge of +2 it can rearrange, but the best such structure that was found misses being stable by 0.42 eV where it comes nearest: it has 4 P at 2.82 to 2.96 Å, where In had 4 P at 2.55 Å, and lies 1.1 Å off the site, and 2 P atoms have moved 0.7 Å away from the defect's site.", "Formation energy, not settled: 2.00 eV with the Fermi level in mid-gap (2.00 eV at the valence-band top and 2.00 eV at the conduction-band bottom), under the conditions of growth that favour the defect most, with chemical potentials, counted from the elements at 0 K, of −2.93 eV for La and 0.00 eV for In, in equilibrium with solid LaP from the Materials Project.", "These further numbers aren't settled. At a charge of +1 the search for a trapped hole found one that is bound by 0.14 eV, but only 23% of it lies on its leading atom. The distortion that traps the hole costs 0.38 eV, so that its light would peak at 0.90 eV.", "No functional gave this defect settled charges or levels, so there are none to compare.", "Across a series of dopants on In's site in this crystal, r²SCAN+rVV10, HSE06 and DD-RSH-CAM mostly agree on the trend of the levels that all three give as values. Among 12 dopants, 31 pairs of those levels have the same charges and lie at least 5% of the gap apart in some functional, and all three put 28 of these pairs in the same order. That leaves out any level that one of them doesn't settle, on which they may agree less. On whether a dopant can turn positive, negative, both or neither anywhere in the gap, they agree for 19 of the 21 whose stable charges all three give.", "The remaining notes are on the crystal's structure and ground state.", "At its size, the gap in r²SCAN+rVV10 is typically 20 to 40% too narrow, by our tests, and can be under half the real one."]}, "run_times": {"this_property": ["Our DFT code, r²SCAN single point, 2 runs (2 atoms): 2 s (6×6×6 k-mesh) and 3 s (9×9×9 k-mesh) on 4 vCPUs (Intel Xeon).", "Our DFT code, r²SCAN single point with band energies, 3 runs (2 atoms): from 4 s (7×7×7 k-mesh, bands at 4 k-points) to 7 s (6×6×6 k-mesh, bands at 45 k-points) on 4 vCPUs, summing to 17 s.", "Our DFT code, HSE06 single point with band energies (2 atoms, 7×7×7 k-mesh, bands at 2 k-points): 11 s on 16 vCPUs (AMD EPYC).", "Our DFT code, r²SCAN DFPT Γ-point phonons, permittivity and Born charges with their ground state (2 atoms, 432 k-points, 2,000-point k-mesh for the density and further k-points of its own for the field's response): 14 s on 4 vCPUs (AMD EPYC).", "pydefect, finite-size charge corrections, 36 runs: 1 to 4 s each on 4 vCPUs (AMD EPYC), summing to 75 s.", "Its runs, timed or not, include those on the perfect crystal, and any on an element, but not those behind its hull of competing phases."]}}